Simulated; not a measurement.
{"formula": "Mg2PdF8", "space_group": "C2/m", "property": "electric field gradients and quadrupole couplings", "method": {"name": "r²SCAN", "program": "dft", "known_error": "In our tests on 74 crystals, 83 quadrupole couplings of various elements lay typically 10% from the measured ones, and within 25% four times in five, though small ones can be far off."}, "notes": ["The gradients are for atoms at rest. Vzz is the tensor's principal value of largest size. A coupling is the size of eQVzz/h, for the isotope's tabulated quadrupole moment Q (Stone, IAEA, INDC(NDS)-0833, 2021). A site's number counts its element's sites in the structure's order.", "The remaining notes are on the crystal's structure and ground state.", "In our tests on compounds of Rh, Ir, Pd, Pt or Au with oxygen or a halogen, the gap in r²SCAN was typically 30 to 50% narrower than HSE06's, which may itself be too wide."], "caution": "Some of these results are doubtful; see the notes after them.", "values": {"sites": {"Mg": {"Vzz_1e21_V_per_m2": -0.85, "asymmetry": 0.03, "Vzz_axis": "along a (towards a neighbouring F)", "isotope": "25Mg", "quadrupole_coupling_size_MHz": 4.07, "highest_NQR_line_MHz": 1.22}, "Pd": {"Vzz_1e21_V_per_m2": null}, "F1": {"Vzz_1e21_V_per_m2": 22.6, "asymmetry": 0.08}, "F2": {"Vzz_1e21_V_per_m2": -5.48, "asymmetry": 0.94}, "F3": {"Vzz_1e21_V_per_m2": 23.2, "asymmetry": 0.07}}}, "structure": {"cell": {"a": 9.241, "b": 6.746, "c": 4.086, "beta": 91.62}, "sites": [["Mg", "4i", 0.3802, 0, 0.2372], ["Pd", "2a", 0, 0, 0], ["F", "4i", 0.1707, 0, 0.2739], ["F", "4i", 0.4044, 0, 0.7397], ["F", "8j", 0.1004, 0.2038, 0.7707]], "relaxed_in": "r²SCAN", "starting_structure": "a calculated one from the Alexandria database"}, "ground_state": {"method": "r²SCAN", "program": "dft", "energy_above_hull_meV_per_atom": 70, "magnetic_order": "none"}, "notes_on_the_results": {"notes": ["In 10²¹ V/m², Vzz comes out as −4.34 (asymmetry 0.18) at Pd. That isn't given as a value, since it's what is left of large parts that cancel, on which our codes have disagreed.", "Where the asymmetry is near 1, Vzz's sign and axis say little."]}, "run_times": {"this_property": ["r²SCAN single point with electric field gradients (11 atoms, 288 k-points): 11 s on 4 vCPUs (AMD EPYC)."]}}